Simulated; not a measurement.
{"reaction": "TaMe4 → TaMe3 + Me", "what": "Loss of Me from tetramethyltantalum as a radical, in the gas", "ligands": {"Me": "methyl"}, "about": "Each species is calculated as one uncharged molecule in vacuum, in its lowest form found, whatever its form in a real solid, liquid or vapour. Molecules are chosen to fill series, and some have never been made.", "series": ["Loss of Me from MMe4 as a radical, in the gas", "Loss of X from TaX4 as a radical, in the gas", "Loss of Me from TaMeₙ as a radical, in the gas"], "method": {"program": "The DFT code, in Gaussian basis sets, with all electrons and scalar relativity (X2C).", "structures": "Shapes, conformers and spins were searched with the learned potential OrbMol-v2. The lowest few of each spin were then relaxed in PBE0-D3(BJ), which also gave the harmonic vibrations. That used x2c-TZVPPall on C and H, and the energies' basis on other atoms.", "energies": "Single points on those structures, each with a search for lower electronic states, in x2c-TZVPPall (quadruple zeta from K on) with added diffuse functions, and with no counterpoise correction. Open shells are unrestricted, and so is a singlet where that lowers it. Each species has the spin that is lowest in ωB97M-V, which is the main method. ωB97M(2) is a double hybrid. Its second-order term can fail badly for a partly filled d shell, above all in the first row.", "CCSD(T)": "On restricted Hartree–Fock orbitals, in x2c-TZVPPall, plus MP2's change on going to x2c-QZVPPall with added diffuse functions. Hf to Hg instead have cc-pwCVTZ-PP and cc-pwCVQZ-PP, with core potentials. The valence is correlated, with any shells just under it, and the rest is frozen. It isn't extrapolated to a complete basis.", "thermal_terms": "An ideal gas at 1 bar, of rigid rotors with PBE0-D3(BJ)'s unscaled harmonic vibrations. The entropy of modes under about 100 cm⁻¹ is damped by Grimme's formula. Only one conformer counts, so entropies and free energies of floppy molecules are rough. All the methods share these terms, and the spin–orbit shift.", "charges_and_bond_orders": "Intrinsic charges and spin populations come from the DFT code's own form of intrinsic atomic orbitals, and bond orders are Wiberg–Mayer indices in similar orbitals.", "spin_orbit_coupling": "Its shift is that of self-consistent two-component PBE0, in a triple-zeta basis with spin–orbit core potentials on heavy atoms. A light degenerate radical has its first-order lowering instead, and a free F, Cl or Br atom has its hydride's shift plus that lowering (an atom's from the DFT code's built-in PBE atom)."}, "check_against_measurements": "On 30 measured transition metals' bond enthalpies (nearly all to F, Cl or methyl, and none of them to Zr or Hf), ωB97M-V is off by a mean of 18 kJ/mol (4.8%), and passes the marks that were set beforehand. Its changes between like molecules are 23% off, and 47 of the 49 clear ones have the right sign. The other methods' mean errors are PBE0-D3(BJ) 3.7%, r²SCAN-D4 6.2%, ωB97M(2) 5.3%, CCSD(T) 3.8% on 25. CCSD(T)'s leaves out 1 case with a free Cu atom or opposed spins, withheld by a rule made after this check showed that such values can be far off.", "check_of_the_search": "Of 139 random reactions that were searched again, with 2.5 times the effort and other random starts, 0 of 263 species and 2 of 32 saddles came out over 4 kJ/mol lower. The largest fall in a barrier was 41 kJ/mol (13%). The reaction enthalpies moved by a mean of 0.1 kJ/mol (0.04%). That leaves out 1 whose repeat hadn't ended.", "doubts": ["Some of these results are doubtful; see the notes after them."], "products_less_reactants": {"enthalpy_at_298_K_kJ_per_mol": {"ωB97M-V": 300.7, "PBE0-D3(BJ)": 300.8, "r²SCAN-D4": 284.3, "ωB97M(2)": 303.0, "CCSD(T)": 290.4}, "agreement": "The 5 values agree on its sign. They span 19 kJ/mol, or 6% of ωB97M-V's.", "its_parts_kJ_per_mol": {"ωB97M-V electronic energy": 318.8, "spin–orbit shift": -7.3, "PBE0-D3(BJ) zero-point energy": -14.6, "heating to 298 K": 3.8}, "PBE0-D3(BJ)_entropy_at_298_K_J_per_mol_K": 153, "ωB97M-V_Gibbs_energy_at_1_bar_kJ_per_mol": {"298 K": 255, "500 K": 223, "700 K": 191}, "D3(BJ)_dispersion's_part_of_PBE0's_value_kJ_per_mol": 8.8}, "the_broken_bond_in_PBE0-D3(BJ)": {"ligand": "Me", "distances_Å": {"Ta–C": 2.139}, "bond_order": 0.92, "relaxed_force_constant_N_per_m": 219, "ligand's_intrinsic_charge_e": -0.35, "ligand's_Bader_charge_e": -0.52, "electronic_energy_to_part_the_unrelaxed_fragments_kJ_per_mol": 391, "their_relaxation_afterwards_kJ_per_mol": {"the rest": -34, "the ligand": -39}}, "ceilings_on_the_rate": {"method": "A rough ceiling, as no path was searched: the equilibrium constant, times the rate at which the two products would rejoin if every collision of hard spheres 5 Å across did so, and at most kT/h. A barrier to rejoining, a change of spin or the need to line up makes the real rate lower, perhaps by powers of ten. It's the forward rate alone, in the high-pressure limit, so a small molecule at a reactor's pressure can be far slower, and a surface far faster. The rates aren't checked against measurements, and an error of 10 kJ/mol changes one 8-fold at 300 °C. The methods share their entropies, whose error can be tenfold too, and isn't in the spread.", "200 °C": {"log10_of_the_rate_per_s": {"ωB97M-V": -15.1, "PBE0-D3(BJ)": -15.1, "r²SCAN-D4": -13.3, "ωB97M(2)": -15.3, "CCSD(T)": -13.9}, "spread_across_methods_in_powers_of_ten": 2.1, "in_ωB97M-V": {"set_by": "the products' parting", "ΔH_kJ_per_mol": 300, "log10_of_the_prefactor_of_exp(−ΔH/RT)_per_s": 18.1}}, "300 °C": {"log10_of_the_rate_per_s": {"ωB97M-V": -9.3, "PBE0-D3(BJ)": -9.3, "r²SCAN-D4": -7.8, "ωB97M(2)": -9.5, "CCSD(T)": -8.3}, "spread_across_methods_in_powers_of_ten": 1.7, "in_ωB97M-V": {"set_by": "the products' parting", "ΔH_kJ_per_mol": 299, "log10_of_the_prefactor_of_exp(−ΔH/RT)_per_s": 18.0}}, "400 °C": {"log10_of_the_rate_per_s": {"ωB97M-V": -5.2, "PBE0-D3(BJ)": -5.2, "r²SCAN-D4": -4.0, "ωB97M(2)": -5.4, "CCSD(T)": -4.4}, "spread_across_methods_in_powers_of_ten": 1.4, "in_ωB97M-V": {"set_by": "the products' parting", "ΔH_kJ_per_mol": 299, "log10_of_the_prefactor_of_exp(−ΔH/RT)_per_s": 17.9}}}, "species": [{"species": "TaMe4", "name": "tetramethyltantalum", "formula": "C4H12Ta", "spin": "doublet", "⟨S²⟩_in_ωB97M-V": 0.753, "starts_relaxed": {"by the learned potential": 16, "by DFT, until clearly higher": 1}, "in_PBE0-D3(BJ)": {"bonds_to_the_centre": [{"ligand": "Me", "count": 4, "distances_Å": {"Ta–C": 2.139}, "bond_order": 0.92, "relaxed_force_constant_N_per_m": 219, "ligand's_intrinsic_charge_e": -0.35}], "angles_degrees": {"C–Ta–C": [104, 120]}, "centre's_charge_e": {"intrinsic": 1.4, "Bader": 2.07}, "centre's_intrinsic_spin_population": 1.0, "dipole_moment_D": 0.0, "highest_filled_level_eV": -4.29, "orbital_gap_eV": 2.81, "zero_point_energy_kJ_per_mol": 356.7, "entropy_at_298_K_J_per_mol_K": 436, "strongest_harmonic_infrared_bands_[cm⁻¹,km/mol]": [[502, 58], [559, 173], [1188, 63], [3065, 38], [3085, 35]], "atoms_Å": "Ta 0.000 0.000 0.000; C -1.665 -1.319 0.246; H -1.499 -2.072 1.030; H -1.875 -1.853 -0.688; H -2.574 -0.763 0.506; C 0.149 1.025 1.871; H -0.735 1.640 2.090; H 1.024 1.687 1.879; H 0.277 0.318 2.699; C 1.591 -1.269 -0.658; H 1.763 -2.077 0.063; H 1.389 -1.731 -1.634; H 2.530 -0.710 -0.742; C -0.076 1.562 -1.458; H 0.846 2.161 -1.486; H -0.239 1.156 -2.463; H -0.909 2.244 -1.249"}}, {"species": "TaMe3", "name": "trimethyltantalum", "formula": "C3H9Ta", "spin": "singlet", "⟨S²⟩_in_ωB97M-V": 0.353, "spins_tried": ["singlet", "triplet"], "electronic_energies_of_other_low_spins_over_this_one_kJ_per_mol": {"triplet": {"ωB97M-V": 8.1, "PBE0-D3(BJ)": -2.1, "r²SCAN-D4": 5.2, "ωB97M(2)": 5.2}}, "starts_relaxed": {"by the learned potential": 34, "by DFT, until clearly higher": 2}, "in_PBE0-D3(BJ)": {"bonds_to_the_centre": [{"ligand": "Me", "count": 1, "distances_Å": {"Ta–C": 2.103}, "bond_order": 0.97, "relaxed_force_constant_N_per_m": 175, "ligand's_intrinsic_charge_e": -0.34}, {"ligand": "Me", "count": 2, "distances_Å": {"Ta–C": 2.116}, "bond_order": 0.96, "relaxed_force_constant_N_per_m": 214, "ligand's_intrinsic_charge_e": -0.34}], "angles_degrees": {"C–Ta–C": [114, 122]}, "centre's_charge_e": {"intrinsic": 1.01, "Bader": 1.55}, "centre's_intrinsic_spin_population": 0.0, "dipole_moment_D": 0.13, "highest_filled_level_eV": -4.69, "orbital_gap_eV": 3.47, "zero_point_energy_kJ_per_mol": 263.9, "entropy_at_298_K_J_per_mol_K": 395, "strongest_harmonic_infrared_bands_[cm⁻¹,km/mol]": [[478, 34], [532, 35], [1149, 51], [1164, 46], [1402, 28]], "atoms_Å": "Ta 0.000 0.000 0.000; C -1.716 -0.500 -1.108; H -2.149 0.515 -1.224; H -1.532 -0.904 -2.107; H -2.449 -1.122 -0.587; C 0.077 -0.196 2.105; H 0.894 -0.878 2.374; H -0.846 -0.584 2.549; H 0.287 0.788 2.549; C 1.898 0.237 -0.905; H 2.604 -0.471 -0.451; H 1.899 0.069 -1.987; H 2.260 1.258 -0.713"}}, {"species": "Me", "name": "methyl radical", "formula": "CH3", "smiles": "[CH3]", "spin": "doublet", "⟨S²⟩_in_ωB97M-V": 0.753}], "notes_on_the_results": {"doubts": ["In ωB97M-V, TaMe3 is a mixture of spins (⟨S²⟩ is 0.35, against 0.00 for a pure singlet), and its energy isn't corrected for that.", "The methods disagree on the spin of TaMe3: the triplet is lower in PBE0-D3(BJ). Every value is for the singlet."]}, "run_times": ["search over shapes, conformers and spins, with the learned potential OrbMol-v2, 3 runs (4 to 17 atoms): 14 to 61 s each on 4 vCPUs (AMD EPYC, Intel Xeon).", "PBE0-D3(BJ) relaxations and vibrations, in the DFT code, 2 runs (13 to 17 atoms): 590 to 724 s each on 8 vCPUs (AMD EPYC).", "single points in four functionals, with PBE0's charges and bond orders, in the DFT code, 3 runs (13 to 17 atoms): 207 to 285 s each on 8 vCPUs (AMD EPYC).", "PBE0-D3(BJ) relaxations and vibrations, in the DFT code (4 atoms): 14 s on 4 vCPUs (Intel Xeon).", "single points in four functionals, with PBE0's charges and bond orders, in the DFT code (4 atoms): 15 s on 4 vCPUs (AMD EPYC).", "PBE0 single points without and with spin–orbit coupling, in the DFT code, 3 runs (4 to 17 atoms): 3 to 103 s each on 4 vCPUs (AMD EPYC).", "CCSD(T) in a triple-zeta basis, and MP2 in a quadruple-zeta one, in the DFT code, in which at least one calculation stopped for want of memory (17 atoms): 194 s on 16 vCPUs (AMD EPYC).", "CCSD(T) in a triple-zeta basis, and MP2 in a quadruple-zeta one, in the DFT code (17 atoms): 737 s on 32 vCPUs (AMD EPYC).", "CCSD(T) in a triple-zeta basis, and MP2 in a quadruple-zeta one, in the DFT code (13 atoms): 66 s on 16 vCPUs (AMD EPYC).", "CCSD(T) in a triple-zeta basis, and MP2 in a quadruple-zeta one, in the DFT code (4 atoms): 4 s on 4 vCPUs (AMD EPYC).", "PBE0-D3(BJ) single points of the two unrelaxed fragments, in the DFT code (13 atoms): 61 s on 4 vCPUs (AMD EPYC)."]}